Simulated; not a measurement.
{"formula": "CsTl2NbSe4", "space_group": "I222", "property": "effective masses", "method": {"name": "r²SCAN+rVV10 without spin–orbit coupling or phonons, as the bare bands' conductivity masses, averaged over each edge's carriers at 300 K", "program": "The DFT code and BoltzTraP2 26.3.1", "known_error": "Our tests don't cover masses that fail their checks, or that are from a gap under 0.1 eV."}, "caution": "Some of these results are doubtful; see the notes after them.", "structure": {"cell": {"a": 7.429, "b": 8.38, "c": 8.98}, "sites": [["Cs", "2a", 0, 0, 0], ["Tl", "4j", 0, 0.5, 0.3049], ["Nb", "2c", 0, 0, 0.5], ["Se", "8k", 0.1931, 0.1692, 0.6464]], "relaxed_in": "r²SCAN+rVV10", "starting_structure": "a calculated one from the Alexandria database"}, "values": {"electron_mass_mₑ": null, "hole_mass_mₑ": null}, "ground_state": {"method": "r²SCAN+rVV10", "program": "dft", "energy_above_hull_meV_per_atom": 70, "magnetic_order": "none"}, "notes_on_the_results": {"notes": ["Carrier masses, by BoltzTraP2 on the DFT code's bands in r²SCAN+rVV10 without spin–orbit coupling, whose gap is 0.06 eV. They are averaged over the carriers in all of a band edge's valleys at 300 K, with one relaxation time. Below, k is in the reciprocal axes of the conventional cell. The figures in these notes are only a guide, and aren't given as values.", "Electrons, whose edge lies at the zone-boundary point k = (0, 0, 1): 0.46 mₑ along c, 0.68 along a and 0.75 along b, with a harmonic mean of 0.60. Their density-of-states mass, with all bands and valleys, is 0.59 mₑ. At the edge's own wavevector, the next band lies 1.24 eV higher. Among the states within 0.1 eV of the edge, that vertical distance falls to about 1.01 eV.", "Holes, whose edge lies at Γ: 0.13 mₑ along c, 0.37 along b and 0.48 along a, with a harmonic mean of 0.24. Their density-of-states mass, with all bands and valleys, is 0.27 mₑ. At the edge's own wavevector, the next band lies 2.28 eV lower. Among the states within 0.1 eV of the edge, that vertical distance falls to about 2.12 eV.", "With a gap under 0.1 eV the masses are unsure, since a slight error in the levels could close it, or change a light mass greatly.", "The remaining notes are on the crystal's structure and ground state.", "In r²SCAN+rVV10, a gap as narrow as this crystal's is often half the real one, or less."]}, "run_times": {"this_property": ["r²SCAN+rVV10 single point with band energies (8 atoms, 96 k-points, bands at 38 k-points): 38 s on 4 vCPUs (Intel Xeon).", "r²SCAN+rVV10 single point with band energies, 5 runs (8 atoms, 96 k-points): from 16 s (bands at 146 k-points) to 39 s (bands at 320 k-points) on 16 vCPUs (Intel Xeon), summing to 1.9 min.", "BoltzTraP2, band interpolation and Boltzmann transport (8 atoms, 2 bands, 438 irreducible k-points): 9 s on 4 vCPUs (AMD EPYC).", "Together these used 33 vCPU-minutes."]}}